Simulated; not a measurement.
{"formula": "MnCuAu5", "space_group": "P4/mmm", "property": "plasma frequency and Fermi velocity", "method": {"name": "r²SCAN", "program": "The DFT code and BoltzTraP2 26.3.1", "known_error": "In our tests on 28 metals, its plasma frequencies missed the measured ones by 13% in the median and were mostly too high, most of all in the magnets Fe and FeSn, at 1.7 and 2.6 times the measured."}, "notes": ["BoltzTraP2 interpolated the bands from 999 irreducible k-points. The sums over the Fermi surface are at 300 K, without spin–orbit coupling. The plasma frequency is Drude's, unscreened. All electrons are taken to have one mean free path λ, which isn't calculated. Correlations that make electrons heavier are left out.", "These are the figures of the magnetic order that is given, and can change much with that order.", "The remaining notes are on the crystal's structure and ground state.", "r²SCAN can give a metal moments that are too large, or that the real one lacks, and can choose the wrong order."], "values": {"plasma_frequency_eV": 4.68, "rms_fermi_velocity_1e5_m_per_s": 8.07, "resistivity_times_mean_free_path_1e-16_ohm_m2": 19.6, "lowest_plasma_frequency_eV": 3.25, "highest_plasma_frequency_eV": 5.25, "resistivity_times_mean_free_path_along_best_axis_1e-16_ohm_m2": 15.8, "resistivity_times_mean_free_path_along_worst_axis_1e-16_ohm_m2": 37.9}, "structure": {"cell": {"a": 4.11, "c": 7.094}, "sites": [["Mn", "1a", 0, 0, 0], ["Cu", "1d", 0.5, 0.5, 0.5], ["Au", "1c", 0.5, 0.5, 0], ["Au", "4i", 0, 0.5, 0.2812]], "relaxed_in": "r²SCAN", "starting_structure": "a calculated one from the Alexandria database"}, "ground_state": {"method": "r²SCAN", "program": "dft", "energy_above_hull_meV_per_atom": 45, "magnetic_order": "antiferromagnetic"}, "notes_on_the_results": {"notes": ["The plasma frequency is 5.25 eV in the ab plane and 3.25 along c, with a root mean square of 4.68. On their own k-mesh, these sums have 0.22 states per eV and atom at the Fermi level.", "The resistivity times λ is 15.8 × 10⁻¹⁶ Ω m² in the ab plane and 37.9 along c, with a harmonic mean of 19.6."]}, "run_times": {"this_property": ["r²SCAN single point with band energies, 10 runs (14 atoms, 432 k-points, spin-polarised): from 37 s (bands at 73 k-points) to 1.7 min (bands at 320 k-points) on 16 vCPUs (AMD EPYC), summing to 11 min.", "BoltzTraP2, band interpolation and Boltzmann transport, 4 runs (14 atoms): from 19 s (18 bands, 73 irreducible k-points) to 26 s (18 bands, 999 irreducible k-points) on 4 vCPUs (AMD EPYC), summing to 94 s.", "Together these used 3.0 vCPU-hours."]}}